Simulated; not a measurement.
{"material": "P6₃/mmc PtSb(10-10) on Pm-3m Ti₃InN(100)", "family": "joints between two conductors", "design": {"substrate": "Ti3InN", "film": "PtSb", "fit": 1}, "method": "One abrupt interface between two stoichiometric slabs in vacuum, at 0 K, with the film strained to the substrate. Indices are on the axes of each space group's standard setting. Each crystal was relaxed beforehand in r²SCAN+rVV10 in VASP. The learned potential PET-MAD ranked its faces and endings, and with D3 chose the arrangement, and but for magnetic metals and some other magnets set the film's thinning and inner displacements and each slab's far face, which DFT holds as they are. r²SCAN+rVV10 in our DFT code (PAW, 480 eV, dipole correction) relaxed up to 6 Å on each side of the interface, and the same atoms of each slab alone, for up to three pairs of endings. The values are those of the pair with the highest work of separation less the cost of its two cuts, which is the potential's less what the bare slabs gain in DFT.", "check_against_measurements": {"summary": "The works were compared with published values for 30 pairs. The 6 pairs of solid elements, whose values rest on estimated surface energies, were 0.27 J/m² off (root mean square), but the 24 of a metal on a carbide, nitride or boride, mostly measured as liquid drops and then raised by 28% (the median by which the solid metals' calculated surface energies exceed their liquids' measured surface tensions), were 1.3 J/m² too high on average, and their differences hardly beat predicting none (1.15 against 1.26 J/m²). The work functions of 41 faces, nearly all of elements, were 0.31 eV off, and 0.11 eV too low on average. Works between other compounds, and the distance, are unchecked. About a fifth of the library was added after this comparison: most of its magnets, ordered alloys and semimetals, every crystal of over 24 atoms, and those with Pr, Nd or a noble gas.", "properties": {"work of separation": {"bar": "missed, with an error in a change of 1.18 J/m², against a bar of 0.45 and 1.44 for predicting no change", "least_change_taken_as_resolved": "1.45 J/m²"}, "contact potential": {"bar": "missed, with an error in a change of 0.41 eV, against a bar of 0.30 and 0.82 for predicting no change", "least_change_taken_as_resolved": "0.45 eV"}}}, "warnings": ["Nothing tests how far the two crystals would react in time, or whether this interface could be grown. Other faces, endings or oxygen contents can give very different values."], "caution": "Some of these results are doubtful; see the notes after them.", "substrate": {"formula": "Ti3InN", "space_group": "Pm-3m", "lattice_lengths_A": [4.179, 4.179, 4.179], "face": "(100)", "cells_in_the_ending": 1, "outer_planes_before_relaxing": "Ti₂N, TiIn at 2.1 Å", "on_the_relaxed_bare_face": "each element's outermost atom lies at a depth of 0.0 Å for N, 0.3 Å for Ti and 2.2 Å for In", "bare_work_function_eV": 3.64}, "film": {"formula": "PtSb", "space_group": "P6_3/mmc", "lattice_lengths_A": [4.16, 4.16, 5.52], "face": "(10-10)", "cells_in_the_ending": 1, "outer_planes_before_relaxing": "Sb, Pt₂ at 1.2 Å, Sb at 2.4 Å", "on_the_relaxed_bare_face": "each element's outermost atom lies at a depth of 0.0 Å for Sb and 1.2 Å for Pt", "note": "The lattice lengths are the unstrained crystal's, and the bare levels the strained film's.", "bare_work_function_eV": 4.66}, "fit": "3 cells of PtSb(10-10) on 4 of Ti₃InN(100), with [1-210] along [010], in 69.8 Å² and 108 atoms; the film is strained by +0.9% and +0.4% in the plane and −0.7% along its normal", "values": {"work_of_separation_J_per_m2": 1.97, "shortest_distance_across_A": 2.55, "contact_potential_eV": 1.01}, "standard_errors": {}, "definitions": {"work_of_separation_J_per_m2": "The energy to part the interface into two relaxed slabs, with the film still strained.", "shortest_distance_across_A": "The shortest distance between an atom of the substrate and one of the film.", "contact_potential_eV": "The film's work function less the substrate's, on the bare faces that join."}, "search": ["the learned potential PET-MAD, with D3's dispersion, relaxed 32 placings of 2 pairs of endings, and has a work of separation of 2.40 J/m² for this one", "Ti₃InN ends, before relaxing and in one cell of its face, in Ti₂N, TiIn at 2.1 Å", "PtSb ends, before relaxing and in one cell of its face, in Sb, Pt₂ at 1.2 Å, Sb at 2.4 Å"], "other_endings": ["in the same DFT with Ti₃InN ending in TiIn, Ti₂N at 2.1 Å, which ranks 0.08 J/m² behind: contact potential +0.33 eV and work of separation 1.85 J/m², with a bare work function of 4.32 eV for Ti₃InN and Pt–Ti nearest across (its joined cell's furthest atom, of Pt, moved 2.12 Å; less sure, for a rearranged joined cell)"], "bonding": "shortest distance across 2.55 Å (Pt–Ti, the film's atom first); contacts within 1.17 times their covalent radii and 0.7 Å of both atoms' shortest: Pt–Ti 11.5 per nm² at 2.55–3.35 Å, Sb–Ti 12.9 per nm² at 2.61–2.86 Å", "structure": {"cell_A": [[4.179, 0.0, 0.0], [0.0, 16.714, 0.0], [0.0, 0.0, 40.32]], "symbols": "Ti In Ti Ti N Ti In Ti Ti N Ti In Ti Ti N Ti In Ti Ti N Ti In Ti Ti N Ti In Ti Ti N Ti In Ti Ti N Ti In Ti Ti N Ti In Ti Ti N Ti In Ti Ti N Ti In Ti Ti N Ti In Ti Ti N Sb Pt Pt Sb Sb Pt Pt Sb Sb Pt Pt Sb Sb Pt Pt Sb Sb Pt Pt Sb Sb Pt Pt Sb Sb Pt Pt Sb Sb Pt Pt Sb Sb Pt Pt Sb Sb Pt Pt Sb Sb Pt Pt Sb Sb Pt Pt Sb", "substrate_atoms": 60, "positions_from_the_learned_potential_A": [[2.09, 2.09, 7.62], [4.18, 16.71, 7.43], [4.17, 2.09, 9.55], [2.09, 0.0, 9.55], [2.09, 2.09, 9.67], [2.09, 2.09, 11.71], [0.0, 0.0, 11.7], [4.17, 2.11, 13.77], [2.09, 0.03, 13.74], [2.08, 2.13, 13.76], [2.09, 2.07, 15.81], [0.0, 0.04, 15.83], [4.18, 1.92, 18.12], [2.08, 16.65, 18.4], [2.09, 1.94, 17.77], [2.09, 6.27, 7.62], [4.18, 4.18, 7.43], [4.17, 6.27, 9.55], [2.09, 4.18, 9.55], [2.09, 6.27, 9.67], [2.09, 6.27, 11.71], [0.0, 4.18, 11.7], [4.18, 6.27, 13.81], [2.09, 4.21, 13.8], [2.09, 6.28, 13.84], [2.09, 6.27, 15.95], [4.18, 4.18, 15.95], [4.18, 6.26, 18.41], [2.09, 4.11, 18.21], [2.09, 6.27, 17.92], [2.09, 10.45, 7.62], [4.18, 8.35, 7.43], [4.17, 10.45, 9.55], [2.09, 8.36, 9.55], [2.09, 10.45, 9.67], [2.09, 10.45, 11.71], [0.0, 8.36, 11.7], [4.18, 10.43, 13.79], [2.09, 8.34, 13.81], [2.09, 10.42, 13.79], [2.09, 10.48, 15.86], [0.0, 8.37, 15.97], [0.01, 10.63, 18.15], [2.1, 8.44, 18.21], [2.1, 10.64, 17.84], [2.09, 14.62, 7.62], [4.18, 12.53, 7.43], [4.17, 14.62, 9.55], [2.09, 12.54, 9.55], [2.09, 14.63, 9.67], [2.09, 14.63, 11.71], [0.0, 12.54, 11.7], [4.18, 14.62, 13.81], [2.09, 12.51, 13.75], [2.09, 14.62, 13.73], [2.09, 14.63, 15.75], [0.01, 12.51, 15.86], [0.0, 14.65, 17.7], [2.09, 12.67, 18.41], [2.09, 14.65, 17.78], [2.09, 0.7, 32.89], [4.18, 2.07, 31.69], [4.17, 16.03, 31.69], [2.09, 14.62, 30.67], [0.0, 0.7, 29.37], [2.09, 2.09, 28.23], [2.09, 16.01, 28.23], [0.0, 14.63, 27.06], [2.09, 0.7, 25.85], [4.18, 2.08, 24.55], [0.0, 16.03, 24.72], [2.09, 14.63, 23.58], [4.17, 0.84, 22.11], [2.03, 1.94, 20.58], [2.09, 16.04, 21.25], [0.01, 14.61, 20.29], [2.09, 11.84, 32.89], [4.18, 13.22, 31.69], [4.17, 10.45, 31.69], [2.09, 9.05, 30.67], [0.0, 11.84, 29.37], [2.09, 13.24, 28.23], [2.09, 10.44, 28.23], [0.0, 9.05, 27.06], [2.09, 11.84, 25.85], [0.0, 13.23, 24.68], [4.18, 10.45, 24.61], [2.09, 9.06, 23.5], [4.18, 11.72, 22.2], [2.1, 13.14, 21.17], [2.07, 10.44, 20.91], [0.0, 8.71, 20.04], [2.09, 6.27, 32.89], [4.18, 7.65, 31.69], [4.17, 4.88, 31.69], [2.09, 3.48, 30.67], [0.0, 6.27, 29.37], [2.09, 7.67, 28.23], [2.09, 4.87, 28.23], [0.0, 3.48, 27.06], [2.09, 6.27, 25.85], [0.0, 7.68, 24.73], [4.18, 4.87, 24.77], [2.09, 3.5, 23.55], [0.0, 6.25, 22.41], [2.1, 7.58, 21.22], [2.08, 4.86, 21.26], [4.17, 3.79, 20.05]], "relaxed_positions_A": [[2.09, 2.09, 7.62], [4.18, 16.71, 7.43], [4.17, 2.09, 9.55], [2.09, 0.0, 9.55], [2.09, 2.09, 9.67], [2.09, 2.09, 11.71], [0.0, 0.0, 11.7], [4.18, 2.1, 13.81], [2.1, 0.01, 13.79], [2.09, 2.09, 13.79], [2.11, 2.07, 15.89], [0.02, 0.02, 15.92], [4.22, 2.0, 18.13], [2.04, 16.6, 18.46], [2.22, 1.91, 17.92], [2.09, 6.27, 7.62], [4.18, 4.18, 7.43], [4.17, 6.27, 9.55], [2.09, 4.18, 9.55], [2.09, 6.27, 9.67], [2.09, 6.27, 11.71], [0.0, 4.18, 11.7], [4.19, 6.27, 13.82], [2.1, 4.18, 13.82], [2.11, 6.27, 13.78], [2.12, 6.27, 15.88], [4.22, 4.15, 15.97], [4.27, 6.26, 18.18], [2.15, 4.12, 18.18], [2.17, 6.27, 17.89], [2.09, 10.45, 7.62], [4.18, 8.35, 7.43], [4.17, 10.45, 9.55], [2.09, 8.36, 9.55], [2.09, 10.45, 9.67], [2.09, 10.45, 11.71], [0.0, 8.36, 11.7], [4.18, 10.43, 13.81], [2.11, 8.35, 13.81], [2.09, 10.45, 13.79], [2.12, 10.46, 15.89], [0.04, 8.38, 15.97], [0.05, 10.54, 18.14], [2.16, 8.41, 18.18], [2.21, 10.63, 17.92], [2.09, 14.62, 7.62], [4.18, 12.53, 7.43], [4.17, 14.62, 9.55], [2.09, 12.54, 9.55], [2.09, 14.63, 9.67], [2.09, 14.63, 11.71], [0.0, 12.54, 11.7], [4.2, 14.63, 13.84], [2.1, 12.52, 13.79], [2.11, 14.62, 13.76], [2.1, 14.62, 15.83], [0.02, 12.51, 15.9], [-0.06, 14.6, 17.78], [2.03, 12.63, 18.5], [2.03, 14.61, 17.89], [2.08, 0.7, 33.07], [4.17, 2.08, 31.87], [4.16, 16.04, 31.87], [2.08, 14.63, 30.85], [-0.01, 0.7, 29.55], [2.08, 2.1, 28.41], [2.08, 16.02, 28.41], [-0.01, 14.64, 27.24], [2.08, 0.71, 26.03], [4.17, 2.07, 24.76], [-0.01, 16.02, 24.84], [2.07, 14.63, 23.71], [4.01, 0.75, 22.38], [1.23, 1.77, 20.38], [1.97, 16.09, 21.37], [-0.11, 14.62, 20.39], [2.08, 11.85, 33.07], [4.17, 13.23, 31.87], [4.16, 10.46, 31.87], [2.08, 9.06, 30.85], [-0.01, 11.85, 29.55], [2.08, 13.25, 28.41], [2.08, 10.45, 28.41], [-0.01, 9.06, 27.24], [2.08, 11.85, 26.03], [-0.01, 13.24, 24.83], [4.18, 10.48, 24.77], [2.09, 9.07, 23.68], [4.02, 11.78, 22.37], [1.98, 13.16, 21.39], [1.3, 10.73, 20.42], [0.0, 8.45, 20.02], [2.08, 6.28, 33.07], [4.17, 7.65, 31.87], [4.16, 4.89, 31.87], [2.08, 3.49, 30.85], [-0.01, 6.28, 29.55], [2.08, 7.68, 28.41], [2.08, 4.88, 28.41], [-0.01, 3.49, 27.24], [2.08, 6.28, 26.03], [-0.02, 7.69, 24.93], [4.16, 4.87, 24.92], [2.08, 3.49, 23.67], [0.01, 6.29, 22.58], [2.1, 7.73, 21.43], [2.1, 4.88, 21.44], [4.18, 4.09, 20.05]], "largest_force_eV_per_A": 0.034}, "notes_on_the_results": {"warnings": ["The joined cell has rearranged, moving an atom of Pt in PtSb by 1.3 Å, and another search could end elsewhere."]}, "run_times": ["structure search with the learned potential PET-MAD and D3 (108 atoms): 200 s on 16 vCPUs (AMD EPYC).", "r²SCAN+rVV10 relaxation of a slab in our DFT code, 5 runs (48 to 108 atoms): 54 to 1,049 s each on 16 vCPUs (AMD EPYC, Intel Xeon).", "r²SCAN+rVV10 single point of a slab in our DFT code, 5 runs (48 to 108 atoms): 33 to 355 s each on 16 vCPUs (AMD EPYC, Intel Xeon)."]}